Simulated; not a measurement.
{"formula": "Ba2Zn4In3Al", "space_group": "P-4m2", "property": "plasma frequency and Fermi velocity", "method": {"name": "r²SCAN", "program": "The DFT code and BoltzTraP2 26.3.1", "known_error": "In our tests on 28 metals, its plasma frequencies missed the measured ones by 13% in the median and were mostly too high, most of all in the magnets Fe and FeSn, at 1.7 and 2.6 times the measured."}, "notes": ["BoltzTraP2 interpolated the bands from 216 irreducible k-points. The sums over the Fermi surface are at 300 K, without spin–orbit coupling. The plasma frequency is Drude's, unscreened. All electrons are taken to have one mean free path λ, which isn't calculated. Correlations that make electrons heavier are left out."], "structure": {"cell": {"a": 4.646, "c": 11.464}, "sites": [["Ba", "2g", 0, 0.5, 0.249], ["Zn", "1a", 0, 0, 0], ["Zn", "1b", 0.5, 0.5, 0], ["Zn", "2g", 0, 0.5, 0.6292], ["In", "1c", 0.5, 0.5, 0.5], ["In", "2g", 0, 0.5, 0.8716], ["Al", "1d", 0, 0, 0.5]], "relaxed_in": "r²SCAN", "starting_structure": "a calculated one from the Alexandria database"}, "values": {"plasma_frequency_eV": 5.05, "rms_fermi_velocity_1e5_m_per_s": 7.75, "resistivity_times_mean_free_path_1e-16_ohm_m2": 15.4, "lowest_plasma_frequency_eV": 4.29, "highest_plasma_frequency_eV": 5.39, "resistivity_times_mean_free_path_along_best_axis_1e-16_ohm_m2": 13.3, "resistivity_times_mean_free_path_along_worst_axis_1e-16_ohm_m2": 22.8}, "ground_state": {"method": "r²SCAN", "program": "dft", "energy_above_hull_meV_per_atom": 64, "magnetic_order": "none"}, "notes_on_the_results": {"notes": ["The plasma frequency is 5.39 eV in the ab plane and 4.29 along c, with a root mean square of 5.05. On their own k-mesh, these sums have 0.40 states per eV and atom at the Fermi level.", "The resistivity times λ is 13.3 × 10⁻¹⁶ Ω m² in the ab plane and 22.8 along c, with a harmonic mean of 15.4."]}, "run_times": {"this_property": ["r²SCAN single point with band energies (10 atoms, 196 k-points, bands at 40 k-points): 27 s on 4 vCPUs (AMD EPYC).", "r²SCAN single point with band energies, 4 runs (10 atoms, 196 k-points): from 12 s (bands at 92 k-points) to 29 s (bands at 320 k-points) on 16 vCPUs, summing to 83 s.", "BoltzTraP2, band interpolation and Boltzmann transport, 3 runs (10 atoms, 6 bands): from 4 s (40 irreducible k-points) to 6 s (216 irreducible k-points) on 4 vCPUs (AMD EPYC), summing to 15 s.", "Together these used 25 vCPU-minutes."]}}